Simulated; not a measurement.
{"formula": "K2HgCl4·H2O", "space_group": "Pbam", "property": "surface energy and band edges", "of": {"face": "(0 1 0)", "termination": "KCl2, with K at 0.39 Å beneath it as cut"}, "method": {"name": "r²SCAN on a slab, with HSE06 for the band edges that are marked so", "program": "dft", "known_error": "In our tests on ten faces, ionisation energies were on average 0.4 eV off in HSE06 and 0.8 in r²SCAN, and up to 1.1 and 1.7 too low (MgO), and seven faces' affinities 0.3 and 0.4 eV off on average, and up to 0.9 and 1.2; the surface energy is untested."}, "notes": ["The cut breaks 16.4 K–Cl (3.13 to 3.32 Å) bonds per nm², for the two new faces together.", "The slab is bare and stoichiometric. A learned potential (PET-OMat) chose its cut and starting positions, from which r²SCAN relaxed it, with its middle held. A reconstruction may have been missed.", "The values leave out spin–orbit coupling.", "The remaining notes are on the crystal's structure and ground state.", "The gap in r²SCAN is typically 20 to 30% too narrow, by our tests."], "values": {"surface_energy_J_per_m2": 0.24, "ionisation_energy_eV": 6.16, "electron_affinity_eV": 3.03, "ionisation_energy_hse06_eV": 6.68, "electron_affinity_hse06_eV": 2.72, "gap_at_face_eV": 3.12, "tensile_surface_stress_averaged_over_directions_N_per_m": 0.1, "outer_atoms_move_out_from_slab_middle_A": {"Cl": -0.03, "K": -0.26}}, "structure": {"cell": {"a": 8.25, "b": 11.718, "c": 8.847}, "sites": [["K", "4g", 0.0807, 0.3436, 0], ["K", "4h", 0.1028, 0.3068, 0.5], ["Hg", "4e", 0, 0, 0.2304], ["O", "4f", 0, 0.5, 0.2317], ["H", "8i", 0.0879, 0.5232, 0.2983], ["Cl", "4g", 0.2041, 0.0764, 0], ["Cl", "4h", 0.2494, 0.0602, 0.5], ["Cl", "8i", 0.1189, 0.8119, 0.2527]], "relaxed_in": "r²SCAN", "starting_structure": "a measured one from the Crystallography Open Database", "slab": {"atoms": 80, "thickness_A": 23.4, "surface_cell": {"a": 8.25, "b": 8.85, "gamma": 90.0}}}, "ground_state": {"method": "r²SCAN", "program": "dft", "energy_above_hull_meV_per_atom": 0, "magnetic_order": "none"}, "run_times": {"this_property": ["The learned potential PET-OMat, first guess at the structure, which DFT may not use (40 atoms): 8 s on 4 vCPUs (AMD EPYC).", "The learned potential PET-OMat, screening and relaxations of candidate slabs, 3 runs (at most 128 atoms): from 99 s (1 face) to 22 min (13 faces) on 16 vCPUs, summing to 27 min.", "r²SCAN relaxation in a fixed cell, 8 runs (4 k-points, cell with vacuum): from 23 s (40 atoms, 6 steps) to 3.2 min (80 atoms, 12 steps) on 16 vCPUs, summing to 11 min.", "r²SCAN single point, 14 runs: from 7 s (40 atoms, 3×3×3 k-mesh) to 49 s (120 atoms, 6 k-points, cell with vacuum) on 16 vCPUs, summing to 6.9 min.", "r²SCAN single point, 3 runs (40 atoms): from 39 s (18 k-points) to 48 s (16 k-points) on 4 vCPUs (Intel Xeon), summing to 2.2 min.", "r²SCAN single point with band energies, 4 runs (cell with vacuum): from 73 s to 1.9 min (both of those: 120 atoms, 6 k-points, bands at 14 k-points) on 16 vCPUs (AMD EPYC), summing to 6.2 min.", "r²SCAN single point with band energies (40 atoms, 8 k-points, bands at 1 k-point): 36 s on 4 vCPUs (Intel Xeon).", "HSE06 single point with band energies (40 atoms, 8 k-points, bands at 1 k-point): 21 s on 32 vCPUs (Intel Xeon).", "HSE06 single point, 4 runs (cell with vacuum): from 38 s (40 atoms, 4 k-points) to 1.7 min (80 atoms, 4 k-points) on 16 vCPUs (AMD EPYC), summing to 5.5 min.", "Together these used 15 vCPU-hours.", "These runs were for 4 cuts of its faces together."]}}